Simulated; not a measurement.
{"formula": "CoNiAl2", "space_group": "P4/mmm", "property": "plasma frequency and Fermi velocity", "method": {"name": "r²SCAN", "program": "The DFT code and BoltzTraP2 26.3.1", "known_error": "In our tests on 28 metals, its plasma frequencies missed the measured ones by 13% in the median and were mostly too high, most of all in the magnets Fe and FeSn, at 1.7 and 2.6 times the measured."}, "notes": ["BoltzTraP2 interpolated the bands from 369 irreducible k-points. The sums over the Fermi surface are at 300 K, without spin–orbit coupling. The plasma frequency is Drude's, unscreened. All electrons are taken to have one mean free path λ, which isn't calculated. Correlations that make electrons heavier are left out.", "These are the figures of the magnetic order that is given, and can change much with that order.", "The remaining notes are on the crystal's structure and ground state.", "r²SCAN can give a metal moments that are too large, or that the real one lacks, and can choose the wrong order."], "structure": {"cell": {"a": 2.869, "c": 5.641}, "sites": [["Co", "1a", 0, 0, 0], ["Ni", "1b", 0, 0, 0.5], ["Al", "2h", 0.5, 0.5, 0.2446]], "relaxed_in": "r²SCAN", "starting_structure": "a calculated one from the Materials Project"}, "values": {"plasma_frequency_eV": 6.12, "rms_fermi_velocity_1e5_m_per_s": 7.12, "resistivity_times_mean_free_path_1e-16_ohm_m2": 9.69, "lowest_plasma_frequency_eV": 5.56, "highest_plasma_frequency_eV": 6.37, "resistivity_times_mean_free_path_along_best_axis_1e-16_ohm_m2": 8.87, "resistivity_times_mean_free_path_along_worst_axis_1e-16_ohm_m2": 11.9, "spin_polarisation_of_current_percent": 44}, "ground_state": {"method": "r²SCAN", "program": "dft", "energy_above_hull_meV_per_atom": 0, "magnetic_order": "ferromagnetic"}, "notes_on_the_results": {"notes": ["The plasma frequency is 6.37 eV in the ab plane and 5.56 along c, with a root mean square of 6.12.", "The resistivity times λ is 8.87 × 10⁻¹⁶ Ω m² in the ab plane and 11.9 along c, with a harmonic mean of 9.69.", "The mean plasma frequency is 5.18 eV for the majority spin and 3.25 eV for the minority spin, which add in squares. In these sums the two spins have 0.20 and 0.13 states per eV and atom, with root-mean-square velocities of 7.70 and 6.09 × 10⁵ m/s. With one relaxation time, the current's spin polarisation is 44%, in favour of the majority spin."]}, "run_times": {"this_property": ["r²SCAN single point with band energies, 3 runs (4 atoms, 4,608 k-points, spin-polarised): from 9 s (bands at 369 k-points) to 11 s (bands at 320 k-points) on 16 vCPUs (AMD EPYC), summing to 30 s.", "BoltzTraP2, band interpolation and Boltzmann transport, 2 runs (4 atoms, 8 bands): 12 s (160 irreducible k-points) and 22 s (369 irreducible k-points) on 4 vCPUs (AMD EPYC).", "Together these used 10 vCPU-minutes."]}}